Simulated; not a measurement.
{"formula": "C13H10O3", "space_group": "P-1", "property": "orbital make-up of the electronic states", "method": {"name": "r²SCAN+rVV10, with Löwdin's projections of the states", "program": "our DFT code", "known_error": "In our tests on 61 crystals, our DFT code and VASP agreed within 0.05 eV on a centre and 1 point on a share nine times in ten, but another choice of orbitals often changes a share by 10 to 60% of itself, and typically moves a centre by 0.1 eV, or by 0.3 for an early metal's d and 0.7 for a metal's p."}, "notes": ["Our DFT code projects the states on free atoms' orbitals, made orthogonal by Löwdin's method, and our own script averages over energy, so counts and shares are approximate.", "A shell's centre is the mean energy of the middle 80% of its filled states, over all its element's atoms, and its marks are the means around their 10% and 90% points. Its count includes its share of the bonds, so a formally empty shell has one too.", "What a shell has below the lowest energy that is counted, as in the 2s bands of N, O and F, is left out, so its count can be short.", "Energies are from the valence-band top, and states are counted down to −12 eV. A shell may have gaps between its marks, so its centre is a mean and needn't be a level. Weight in a distant band can pull a mark far out, and the centre too.", "The shares of the highest filled and the lowest empty state are means over any states that are degenerate with them. Those within 0.3 eV can differ, since a flatter band nearby can outweigh that state.", "The rest of the states lies in shells that aren't named, such as most elements' outer s, or in no orbital, as between the atoms.", "The remaining notes are on the crystal's structure and ground state.", "In a crystal of molecules, the gap in r²SCAN+rVV10 was typically 35 to 45% narrower than by G₀W₀ in our tests."], "structure": {"cell": {"a": 7.218, "b": 7.439, "c": 9.331, "alpha": 75.53, "beta": 78.72, "gamma": 80.23}, "sites": [["C", "2i", 0.018, 0.1898, 0.056], ["C", "2i", 0.0472, 0.6837, 0.0733], ["C", "2i", 0.0563, 0.4238, 0.3436], ["C", "2i", 0.0761, 0.9173, 0.8101], ["C", "2i", 0.1194, 0.3749, 0.8341], ["C", "2i", 0.1201, 0.5032, 0.6992], ["C", "2i", 0.214, 0.1832, 0.0322], ["C", "2i", 0.2227, 0.6098, 0.1192], ["C", "2i", 0.227, 0.4788, 0.2552], ["C", "2i", 0.2365, 0.9854, 0.2671], ["C", "2i", 0.3275, 0.8745, 0.3957], ["C", "2i", 0.3299, 0.08, 0.1364], ["C", "2i", 0.4125, 0.3955, 0.3084], ["H", "2i", 0.0625, 0.3203, 0.4483], ["H", "2i", 0.2512, 0.5472, 0.6321], ["H", "2i", 0.2729, 0.9306, 0.496], ["H", "2i", 0.2928, 0.7314, 0.4216], ["H", "2i", 0.3542, 0.6517, 0.0499], ["H", "2i", 0.4094, 0.2499, 0.3686], ["H", "2i", 0.4436, 0.4716, 0.3856], ["H", "2i", 0.4824, 0.0794, 0.121], ["H", "2i", 0.4814, 0.8739, 0.3687], ["H", "2i", 0.4688, 0.5995, 0.7841], ["O", "2i", 0.0452, 0.985, 0.2925], ["O", "2i", 0.2442, 0.9353, 0.7731], ["O", "2i", 0.2789, 0.2923, 0.8986]], "relaxed_in": "r²SCAN+rVV10", "starting_structure": "a measured one from the Crystallography Open Database"}, "values": {"filled_shells": {"C 2p": {"electrons_per_atom": 2.6, "centre_eV": -5.14, "lower_mark_eV": -9.2, "upper_mark_eV": -1.3}, "H 1s": {"electrons_per_atom": 0.7, "centre_eV": -5.51, "lower_mark_eV": -9.2, "upper_mark_eV": -3.4}, "O 2p": {"electrons_per_atom": 4.2, "centre_eV": -4.83, "lower_mark_eV": -8.7, "upper_mark_eV": -1.6}}, "shares_within_0.3_eV_of_the_valence_band_top_percent": {"C 2p": 83, "O 2p": 14, "H 1s": 3, "the rest": 1}, "shares_within_0.3_eV_of_the_conduction_band_bottom_percent": {"C 2p": 79, "O 2p": 13, "H 1s": 4, "the rest": 3}, "shares_of_the_highest_filled_state_percent": {"C 2p": 82, "O 2p": 14, "H 1s": 2, "the rest": 1}, "shares_of_the_lowest_empty_state_percent": {"C 2p": 81, "O 2p": 11, "H 1s": 4, "the rest": 4}}, "ground_state": {"method": "r²SCAN+rVV10", "program": "our DFT code", "energy_above_hull_meV_per_atom": 202, "magnetic_order": "none"}, "run_times": {"this_property": ["Our DFT code, r²SCAN+rVV10 single point with density of states (52 atoms, 48 k-points, 448-point k-mesh for the density of states): 1.9 min on 16 vCPUs (AMD EPYC)."]}}